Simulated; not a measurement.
{"formula": "BaAg2As2", "space_group": "I4/mmm", "property": "surface energy and work function", "of": {"face": "(0 0 1)", "termination": "half a plane of Ba, with As at 1.30 Å beneath it as cut"}, "method": {"name": "r²SCAN on a slab", "program": "dft", "known_error": "In our r²SCAN tests, work functions were 0.2 eV too low on average and up to 0.7 (37 faces of 16 crystals), and five elements' mean surface energies within 21% of measurement; compounds' are untested."}, "notes": ["The surface stress is rough: in our test on one face of a metal, it went from 0.8 to 1.9 N/m with the mesh and the thickness.", "The cut leaves half of one plane on each side, and a face that ends in a whole plane can have very different values.", "The cut breaks 19.1 Ba–As (3.49 Å) and 4.8 As–As (2.60 Å) bonds per nm², for the two new faces together.", "The slab is bare and stoichiometric. A learned potential (PET-OMat) chose its cut and starting positions, from which r²SCAN relaxed it. A reconstruction may have been missed, and no other thickness was tried."], "values": {"surface_energy_J_per_m2": 0.55, "work_function_eV": 2.29, "tensile_surface_stress_averaged_over_directions_N_per_m": 0.6, "outer_atoms_move_out_from_slab_middle_A": {"Ba": -0.39}}, "structure": {"cell": {"a": 4.574, "c": 11.255}, "sites": [["Ba", "2a", 0, 0, 0], ["Ag", "4d", 0, 0.5, 0.25], ["As", "4e", 0, 0, 0.3844]], "relaxed_in": "r²SCAN", "starting_structure": "a measured one from the Crystallography Open Database", "slab": {"atoms": 30, "thickness_A": 16.9, "surface_cell": {"a": 6.47, "b": 6.47, "gamma": 90.0}}}, "ground_state": {"method": "r²SCAN", "program": "dft", "energy_above_hull_meV_per_atom": 17, "magnetic_order": "none"}, "run_times": {"this_property": ["The learned potential PET-OMat, first guess at the structure, which DFT may not use (5 atoms): 11 s on 4 vCPUs (AMD EPYC).", "The learned potential PET-OMat, screening and relaxations of candidate slabs, 3 runs (at most 112 atoms): from 34 s (1 face) to 2.8 min (12 faces) on 16 vCPUs, summing to 4.2 min.", "r²SCAN relaxation in a fixed cell, 4 runs (cell with vacuum): from 38 s (20 atoms, 64 k-points, 5 steps) to 2.7 min (40 atoms, 24 k-points, 10 steps) on 16 vCPUs (AMD EPYC), summing to 5.5 min.", "r²SCAN single point, 6 runs: from 28 s (10 atoms, 972 k-points) to 1.7 min (40 atoms, 54 k-points, cell with vacuum) on 16 vCPUs (AMD EPYC), summing to 5.2 min.", "r²SCAN single point, 2 runs (5 atoms): 51 s (2,304 k-points) and 65 s (1,656 k-points) on 4 vCPUs (AMD EPYC).", "Together these used 4.1 vCPU-hours.", "These runs were for 4 cuts of its faces together."]}}